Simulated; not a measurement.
{"formula": "Y2Ni5P3", "space_group": "Cmc2_1", "property": "Bader charges", "method": {"name": "r²SCAN, with Bader's analysis of the density", "program": "our DFT code", "known_error": "In our tests on over 100 crystals, our DFT code's and VASP's mean charges of an element differed by 0.01 e in the median, and by about 0.3 e at most, in perchlorates, where our DFT code's match a calculation with all the electrons."}, "notes": ["Sites are numbered by element in the order of the structure's list, and are given only where an element's atoms differ by 0.05 e or more.", "A Bader charge is not an oxidation state: in a salt it's usually smaller, and in an alloy it also counts how the atoms share the space.", "Our own script averages the atoms' charges, and gives any maximum of the density on a bond between two like atoms of a non-metal or metalloid to those atoms.", "Electrons between the atoms, as in an electride, count as an atom's unless the density has a maximum there."], "structure": {"cell": {"a": 3.748, "b": 23.11, "c": 6.662}, "sites": [["Y", "4a", 0, 0.0503, 0], ["Y", "4a", 0, 0.3412, 0.1654], ["Ni", "4a", 0, 0.0674, 0.5847], ["Ni", "4a", 0, 0.2137, 0.9808], ["Ni", "4a", 0, 0.2191, 0.3585], ["Ni", "4a", 0, 0.3467, 0.6695], ["Ni", "4a", 0, 0.4434, 0.8434], ["P", "4a", 0, 0.1231, 0.3316], ["P", "4a", 0, 0.2528, 0.6714], ["P", "4a", 0, 0.4698, 0.1857]], "relaxed_in": "r²SCAN", "starting_structure": "a calculated one from the Alexandria database"}, "values": {"mean_charges_e": {"Y": 1.74, "Ni": -0.17, "P": -0.87}, "charges_of_unlike_sites_e": {"Ni1": -0.46, "Ni2": -0.15, "Ni3": 0.01, "Ni4": -0.19, "Ni5": -0.08, "P1": -0.77, "P2": -0.74, "P3": -1.1}, "mean_basin_volumes_Å3": {"Y": 14.7, "Ni": 13.1, "P": 16.5}}, "ground_state": {"method": "r²SCAN", "program": "our DFT code", "energy_above_hull_meV_per_atom": 77, "magnetic_order": "none"}, "run_times": {"this_property": ["Our DFT code, r²SCAN single point with Bader charges (20 atoms, 360 k-points): 2.2 min on 16 vCPUs (Intel Xeon)."]}}